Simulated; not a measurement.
{"material": "amorphous SiO₂/largely crystalline HfO₂ with an oxide layer of 75% B and 25% Ba", "family": "dipole layers between amorphous silica and largely crystalline hafnia", "design": {"dopant": "B", "codopant": "Ba", "share": 25}, "added_cations_1e14_per_cm2": {"B": 5.44, "Ba": 1.81}, "method": "Learned potentials made this structure. NEP89 quenched the two films, and PET-MAD relaxed them, and then, with every mass set to 25 u, melted the middle of the stack at 5000 K, held it at 3200 K for 4.5 ps, cooled it to 1400 K in 9 ps and then to 100 K, and relaxed it. r²SCAN at 500 eV (PAW, Γ point, dipole correction) then relaxed it for up to 12 steps, towards 0.12 eV/Å. Atoms tagged 0 stayed where the potentials put them, and those tagged 2 moved as one body. The undoped stacks' and crystalline oxides' values were calculated beforehand in the DFT code, with the same PAW files. A threshold shift is the vacuum step of a blank, which is the same stack with a layer of HfO₂, less this stack's.", "check_against_measurements": "This method missed its check: for six elements, differences between mean shifts were 0.32 V off, where 0.25 was allowed and predicting no change gives 0.44. That supports a large change's direction, and not its size. The other quantities are unchecked. No measured shift was compared for B. No measured shift was compared for Ba.", "limits": "There is no silicon channel, gate metal or fixed charge, and the layer was put at the interface by hand. The potentials have no explicit long-range electrostatics. PET-MAD's energies favour large dipoles more than r²SCAN's do, so it probably exaggerates differences between layers. The slab's free faces can set its gap. The melt's height is fixed by an assumed volume for each oxide, which the added thickness mostly repeats.", "note": "This is one small glass. Its step scatters from glass to glass by 0.6 to 1.2 V, depending on the layer, so only the mean of many is a prediction. A state's shares are as the DFT code divides it among the atoms, and another division would give other shares.", "zero_of_the_shifts": "The blank only adds HfO₂ to HfO₂, which should shift nothing, yet its vacuum step lies 0.26 ± 0.05 V from that of the stack with no layer, for an unknown cause. So the zero of these shifts is unsure by about that much, and those from the blank were mostly more negative than the measured ones.", "threshold_shift_of_all_cells_V": {"mean": -0.662, "standard_error": 0.083, "cells": 128, "mean_from_the_stack_with_no_layer": -0.397}, "r2SCAN": {"vacuum_step_hafnia_less_silica_eV": -1.1, "slab_gap_eV": 3.923, "highest_filled_state_shares": {"O": 0.95, "Si": 0.01, "Hf": 0.01, "B": 0.03, "Ba": 0.01}, "lowest_empty_state_shares": {"O": 0.39, "Si": 0.0, "Hf": 0.6, "B": 0.01, "Ba": 0.0}, "threshold_shift_V": -0.176, "largest_force_left_eV_per_angstrom": 0.687, "dopants": {"B": {"effective_coordination_number": 2.96, "oxygen_bond_angstrom": 1.376, "share_of_its_oxygens_on_Si": 0.33, "share_of_its_oxygens_on_Hf": 0.61}, "Ba": {"effective_coordination_number": 6.41, "oxygen_bond_angstrom": 2.762, "share_of_its_oxygens_on_Si": 0.43, "share_of_its_oxygens_on_Hf": 0.57}}, "Si_O_Si_bridges": 43, "oxygens_on_one_Si": 10, "O_O_bonds": 0}, "structure_from_the_learned_potentials": {"cell_angstrom": [10.5, 10.5, 29.0], "elements": "O O O O O O Si O Si Si Si O O O O O Si Si Si O O O O O O Si Si Si O O O Si O O O O Si O O O O Si O O O O Si Si O O Si Si O O Si O O O O O Si Si Si Si O O O Si O O O Si O O Hf O O Hf Hf Hf O O O Hf O O O O Hf O O O Hf O O Hf O O O O Hf O Hf O O Hf O O O O O O Hf Hf Hf O Hf Hf O O O Hf Hf O Hf O O O Hf O Hf O O O O O O O O Hf Hf O O Hf O B B B O O B O Ba O O B O O Ba O O B O", "tags": "0100011001001011101011011001110111101000011011110111000011000001101010102222111211211221221221212221112212222111221111111222111212112121212222111111111111111111111", "positions_angstrom": [[2.609, 7.785, 8.344], [7.144, 4.768, 10.957], [5.663, 5.964, 8.561], [4.306, 8.141, 6.396], [8.296, 1.01, 6.232], [6.998, 6.782, 12.442], [8.366, 10.125, 11.273], [8.242, 5.737, 7.556], [5.286, 4.387, 8.495], [9.899, 4.208, 11.771], [10.488, 8.053, 6.51], [6.395, 3.799, 7.485], [2.942, 2.288, 11.784], [2.153, 3.563, 5.776], [5.177, 3.692, 10.001], [1.45, 9.932, 9.018], [2.381, 3.814, 11.658], [8.825, 5.439, 6.07], [1.303, 8.325, 9.078], [3.838, 4.085, 7.833], [4.746, 0.921, 10.341], [3.324, 4.942, 12.309], [0.274, 1.742, 6.066], [7.081, 10.1, 10.263], [6.21, 9.127, 13.336], [6.728, 1.001, 6.563], [0.624, 3.317, 6.31], [5.251, 10.224, 14.049], [7.828, 6.947, 9.836], [9.832, 10.344, 10.628], [6.477, 1.127, 8.19], [5.814, 0.2, 9.36], [0.896, 3.994, 12.437], [8.508, 8.814, 12.203], [5.779, 3.41, 12.907], [6.797, 8.0, 7.58], [0.792, 3.396, 9.412], [1.538, 8.068, 5.992], [9.853, 0.628, 8.26], [2.889, 5.972, 6.32], [6.051, 10.086, 6.139], [2.208, 8.522, 11.828], [1.017, 1.84, 9.809], [4.785, 4.361, 5.416], [4.519, 0.653, 12.951], [2.047, 4.153, 10.103], [3.7, 0.84, 11.584], [0.309, 0.438, 9.495], [9.567, 6.902, 5.772], [9.946, 3.849, 10.19], [7.435, 8.107, 13.215], [7.877, 6.136, 11.247], [9.976, 4.324, 5.74], [4.895, 9.647, 8.46], [7.15, 6.618, 8.373], [6.222, 2.207, 5.579], [1.5, 8.678, 13.239], [1.227, 7.957, 10.638], [7.487, 4.775, 5.307], [0.604, 3.731, 7.864], [3.409, 4.463, 6.299], [5.507, 8.925, 7.142], [6.265, 3.812, 5.865], [6.166, 3.556, 11.32], [2.791, 10.005, 11.39], [0.049, 7.833, 8.162], [7.178, 2.279, 11.07], [2.859, 7.511, 6.76], [9.354, 5.734, 11.846], [9.984, 9.557, 6.161], [8.352, 0.824, 12.424], [9.77, 0.587, 6.653], [8.851, 3.73, 21.679], [1.858, 8.981, 21.686], [7.102, 10.395, 22.165], [3.602, 1.335, 23.693], [0.044, 4.899, 20.053], [3.761, 1.195, 17.5], [1.832, 3.876, 19.501], [5.353, 2.482, 23.267], [1.83, 0.086, 18.244], [6.809, 4.566, 15.912], [3.607, 9.026, 23.644], [10.394, 0.805, 18.32], [5.202, 4.923, 18.05], [1.855, 6.259, 21.877], [7.104, 6.586, 23.689], [0.294, 7.816, 19.288], [7.103, 5.144, 22.163], [1.854, 3.731, 21.682], [2.108, 4.861, 17.852], [5.357, 3.728, 21.68], [3.603, 10.394, 22.168], [5.353, 7.421, 17.878], [8.853, 8.979, 21.683], [6.927, 6.166, 18.076], [0.105, 6.585, 23.691], [5.352, 1.007, 21.879], [7.104, 1.336, 23.689], [9.091, 9.836, 17.88], [3.581, 6.298, 18.069], [2.633, 7.236, 16.626], [8.853, 2.482, 23.264], [3.605, 3.777, 23.638], [3.406, 7.733, 19.44], [1.856, 7.73, 23.269], [1.854, 1.009, 21.878], [0.103, 1.337, 23.691], [3.606, 6.584, 23.689], [6.184, 1.972, 19.149], [7.144, 4.744, 19.889], [3.575, 4.971, 20.071], [0.104, 10.396, 22.167], [3.604, 5.144, 22.163], [9.06, 8.685, 19.5], [0.215, 1.288, 16.358], [5.17, 3.642, 19.551], [2.492, 8.365, 14.988], [8.447, 4.238, 17.616], [4.757, 2.502, 16.335], [6.235, 0.769, 14.802], [5.354, 7.731, 23.265], [1.854, 2.482, 23.267], [0.103, 9.027, 23.642], [5.239, 8.961, 19.335], [3.67, 10.126, 20.127], [8.501, 1.68, 19.18], [8.854, 1.006, 21.876], [1.877, 9.068, 19.6], [5.352, 8.979, 21.68], [6.053, 2.826, 14.938], [7.068, 10.356, 19.908], [5.354, 6.256, 21.874], [0.291, 2.658, 18.995], [7.101, 9.028, 23.639], [3.441, 2.556, 19.029], [7.104, 3.779, 23.641], [4.953, 10.174, 17.832], [0.101, 3.778, 23.638], [0.104, 5.146, 22.164], [8.854, 7.731, 23.268], [8.855, 6.258, 21.877], [0.04, 10.237, 20.103], [8.998, 3.708, 19.515], [1.114, 9.726, 15.628], [7.806, 3.801, 16.454], [8.712, 6.907, 15.556], [1.332, 0.527, 15.968], [4.156, 9.386, 14.877], [9.707, 6.137, 15.18], [7.232, 1.142, 19.378], [2.776, 6.426, 14.085], [1.125, 4.718, 15.433], [8.173, 6.986, 16.822], [8.939, 3.113, 12.524], [3.147, 6.248, 12.8], [8.104, 7.877, 14.658], [7.936, 2.572, 15.845], [8.79, 10.488, 15.211], [3.347, 7.329, 11.954], [2.536, 1.153, 15.922], [8.155, 2.112, 11.999], [7.322, 7.629, 19.449]]}, "structure_after_r2SCAN": {"cell_angstrom": [10.5, 10.5, 29.0], "elements": "O O O O O O Si O Si Si Si O O O O O Si Si Si O O O O O O Si Si Si O O O Si O O O O Si O O O O Si O O O O Si Si O O Si Si O O Si O O O O O Si Si Si Si O O O Si O O O Si O O Hf O O Hf Hf Hf O O O Hf O O O O Hf O O O Hf O O Hf O O O O Hf O Hf O O Hf O O O O O O Hf Hf Hf O Hf Hf O O O Hf Hf O Hf O O O Hf O Hf O O O O O O O O Hf Hf O O Hf O B B B O O B O Ba O O B O O Ba O O B O", "tags": "0100011001001011101011011001110111101000011011110111000011000001101010102222111211211221221221212221112212222111221111111222111212112121212222111111111111111111111", "positions_angstrom": [[2.609, 7.785, 8.344], [7.052, 4.88, 10.99], [5.663, 5.964, 8.561], [4.306, 8.141, 6.396], [8.296, 1.01, 6.232], [7.026, 6.894, 12.524], [8.327, 10.174, 11.186], [8.242, 5.737, 7.556], [5.286, 4.387, 8.495], [9.836, 4.228, 11.736], [10.488, 8.053, 6.51], [6.395, 3.799, 7.485], [2.935, 2.312, 11.851], [2.153, 3.563, 5.776], [5.114, 3.73, 9.98], [1.458, 9.945, 9.013], [2.326, 3.834, 11.748], [8.825, 5.439, 6.07], [1.304, 8.337, 9.072], [3.838, 4.085, 7.833], [4.603, 0.979, 10.199], [3.109, 4.972, 12.597], [0.274, 1.742, 6.066], [7.004, 10.143, 10.245], [6.434, 9.232, 13.732], [6.728, 1.001, 6.563], [0.624, 3.317, 6.31], [5.291, 10.378, 14.036], [7.801, 6.981, 9.841], [9.816, 10.386, 10.596], [6.477, 1.127, 8.19], [5.752, 0.237, 9.337], [0.797, 3.938, 12.437], [8.468, 8.878, 12.104], [5.624, 3.497, 12.804], [6.797, 8.0, 7.58], [0.807, 3.427, 9.424], [1.538, 8.068, 5.992], [9.853, 0.628, 8.26], [2.889, 5.972, 6.32], [6.051, 10.086, 6.139], [2.157, 8.524, 11.846], [1.039, 1.865, 9.797], [4.785, 4.361, 5.416], [4.738, 0.551, 12.68], [2.035, 4.192, 10.179], [3.677, 0.855, 11.533], [0.324, 0.463, 9.485], [9.567, 6.902, 5.772], [9.928, 3.862, 10.164], [7.579, 8.194, 13.286], [7.834, 6.221, 11.283], [9.976, 4.324, 5.74], [4.895, 9.647, 8.46], [7.15, 6.618, 8.373], [6.222, 2.207, 5.579], [1.373, 8.605, 13.219], [1.215, 7.964, 10.625], [7.487, 4.775, 5.307], [0.604, 3.731, 7.864], [3.409, 4.463, 6.299], [5.507, 8.925, 7.142], [6.265, 3.812, 5.865], [6.1, 3.634, 11.272], [2.723, 10.032, 11.447], [0.049, 7.833, 8.162], [7.106, 2.373, 10.976], [2.859, 7.511, 6.76], [9.316, 5.758, 11.837], [9.984, 9.557, 6.161], [8.284, 0.892, 12.297], [9.77, 0.587, 6.653], [8.999, 4.415, 21.143], [2.006, 9.666, 21.15], [7.25, 11.08, 21.628], [3.75, 2.02, 23.157], [0.185, 5.548, 19.531], [3.803, 1.613, 17.334], [1.954, 4.571, 18.985], [5.501, 3.167, 22.731], [1.911, 0.66, 17.744], [6.935, 4.983, 15.323], [3.755, 9.712, 23.108], [10.518, 1.459, 17.847], [5.394, 5.584, 17.611], [2.003, 6.944, 21.34], [7.252, 7.271, 23.153], [0.389, 8.376, 18.978], [7.251, 5.83, 21.627], [2.002, 4.417, 21.146], [2.358, 5.594, 17.375], [5.504, 4.413, 21.144], [3.751, 11.079, 21.632], [5.507, 8.068, 17.408], [9.001, 9.664, 21.147], [7.091, 6.83, 17.763], [0.253, 7.271, 23.155], [5.5, 1.693, 21.343], [7.252, 2.022, 23.153], [9.242, 10.477, 17.412], [3.789, 6.988, 17.826], [2.512, 8.437, 17.042], [9.0, 3.168, 22.728], [3.753, 4.462, 23.102], [3.765, 8.323, 19.325], [2.004, 8.416, 22.733], [2.002, 1.694, 21.342], [0.251, 2.022, 23.155], [3.753, 7.269, 23.153], [6.423, 2.662, 18.755], [7.344, 5.494, 19.433], [3.724, 5.657, 19.552], [0.252, 11.081, 21.631], [3.752, 5.83, 21.627], [9.194, 9.305, 19.02], [0.342, 1.894, 15.851], [5.261, 4.226, 19.02], [2.361, 8.668, 14.98], [8.423, 4.861, 17.168], [4.821, 3.07, 16.32], [6.132, 1.089, 14.712], [5.502, 8.416, 22.729], [2.002, 3.167, 22.731], [0.251, 9.712, 23.106], [5.453, 9.597, 18.903], [3.803, 10.867, 19.486], [8.719, 2.347, 18.739], [9.002, 1.691, 21.34], [2.056, 9.501, 18.947], [5.5, 9.665, 21.144], [6.024, 3.145, 14.826], [7.28, 11.021, 19.412], [5.502, 6.942, 21.338], [0.446, 3.432, 18.215], [7.249, 9.713, 23.103], [3.518, 3.18, 18.717], [7.252, 4.464, 23.105], [5.22, 10.768, 17.353], [0.249, 4.464, 23.102], [0.251, 5.832, 21.628], [9.002, 8.416, 22.732], [9.002, 6.943, 21.341], [0.195, 10.861, 19.567], [9.138, 4.38, 19.002], [1.237, 10.361, 15.128], [7.827, 4.279, 16.059], [9.3, 7.373, 15.599], [1.488, 1.141, 15.515], [4.048, 9.596, 14.714], [10.462, 6.774, 15.391], [7.449, 1.804, 18.92], [3.015, 6.663, 14.328], [1.315, 4.63, 15.233], [8.665, 7.599, 16.817], [8.83, 3.168, 12.475], [3.147, 6.349, 13.002], [8.556, 8.007, 14.527], [7.921, 2.948, 15.712], [8.82, 10.867, 14.914], [3.278, 7.318, 12.017], [2.703, 1.757, 15.572], [8.072, 2.177, 11.898], [7.376, 8.336, 19.095]]}, "run_times": ["melt and quench of 2 cells with the learned potential PET-MAD, 64 runs (163 atoms): 2,264 to 5,945 s each on 4 vCPUs (AMD EPYC, Intel Xeon).", "r²SCAN relaxation, 128 runs (163 atoms): 100 to 1,123 s each on 16 vCPUs (AMD EPYC, Intel Xeon).", "HSE06 single point, 4 runs (163 atoms): 363 to 443 s each on 16 vCPUs (AMD EPYC)."]}